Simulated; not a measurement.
{"formula": "CuFeS2", "space_group": "I-42d", "property": "the phonon spectrum, its stability, and the vibrational entropy and zero-point energy", "method": {"name": "harmonic phonons, starting from the crystal as relaxed in r²SCAN", "program": "dft", "settings": {"functional": "PBEsol"}, "run_in": "PBEsol", "as_run": ["The crystal was first relaxed again in that method, from 18.00 to 16.85 Å³ per atom. There it has lost its gap, so these are the phonons of another electronic state. Its largest moment there is 2.65 μB, where r²SCAN gave 3.36."], "by_quantity": ["standard entropy: PBEsol, harmonic, at 298 K, on the crystal relaxed again in that", "heat capacity: PBEsol, harmonic, at constant volume, at 298 K, on the crystal relaxed again in that", "highest phonon at Γ without LO–TO splitting: PBEsol, harmonic, on the crystal relaxed again in that"], "in_general": "Force constants come from frozen waves, after relaxing the crystal again if the functional is another, and the LO–TO splitting from Born charges. Anharmonicity is left out, so a structure that heat keeps stable can have imaginary modes. Soft modes depend strongly on the cell, and therefore on the functional. Nine in ten simple crystals' entropies lie within 6% of measured ones (76 tests; CRC Handbook; Robie and Hemingway, 1995). The DFT code gives the forces and Born charges. Our own scripts find the force constants and frequencies at the calculated wavevectors. phonopy interpolates between them, and the scripts sum over its modes."}, "notes": ["Dispersion: every mode's frequency in cm⁻¹ along three lines from Γ, in the reciprocal axes of the conventional cell, up to the wave that doubles the primitive cell. A point with * is interpolated."], "values": {"has_no_imaginary_phonon_by_PBEsol": true, "lowest_optical_phonon_at_Γ_(negative_if_imaginary)_by_PBEsol_in_cm⁻¹": 76, "highest_phonon_at_Γ_without_the_LO_shift_by_PBEsol_in_cm⁻¹": 389, "lowest_phonon_among_the_waves_that_double_the_cell_(negative_if_imaginary)_by_PBEsol_in_cm⁻¹": 55, "most_imaginary_phonon_(negative_or_0_if_there_is_none)_by_PBEsol_in_cm⁻¹": 0, "top_of_the_phonon_spectrum_by_PBEsol_in_cm⁻¹": 389, "mean_phonon_frequency_by_PBEsol_in_cm⁻¹": 216, "ratio_of_the_lowest_phonon_gap's_upper_edge_to_its_lower_(1_if_there_is_no_gap)_by_PBEsol": 1.39, "zero-point_energy_by_PBEsol_in_meV_per_atom": 40.1, "vibrational_entropy_at_298_K_by_PBEsol_in_J/(K·mol_of_atoms)": 30.5, "harmonic_heat_capacity_at_298_K_by_PBEsol_in_J/(K·mol_of_atoms)": 22.3}, "structure": {"cell": {"a": 5.262, "c": 10.398}, "sites": [["Cu", "4a", 0, 0, 0], ["Fe", "4b", 0, 0, 0.5], ["S", "8d", 0.2548, 0.25, 0.125]], "relaxed_in": "r²SCAN", "starting_structure": "a measured one from the Crystallography Open Database"}, "notes_on_the_results": {"notes": ["Harmonic phonons with PBEsol, by frozen waves at 4 distinct wavevectors, interpolated by phonopy from a superlattice that is at least 10 Å across. The crystal was first relaxed again in that method, from 18.00 to 16.85 Å³ per atom. There it has lost its gap, so these are the phonons of another electronic state. Its largest moment there is 2.65 μB, where r²SCAN gave 3.36. The electrons are smeared by 0.15 eV, which weakens any anomaly that comes from the Fermi surface.", "Structure in PBEsol: {\"group\": \"I-42d\", \"cell\": {\"a\": 5.145, \"c\": 10.189}, \"sites\": [[\"Cu\", \"4a\", 0, 0, 0], [\"Fe\", \"4b\", 0, 0, 0.5], [\"S\", \"8d\", 0.2607, 0.25, 0.125]]} Neighbours: Cu has 4 S at 2.25 Å [CuS₄ tetrahedron]. Fe has 4 S at 2.19 Å [FeS₄ tetrahedron]. S has 2 Fe at 2.19 Å and 2 Cu at 2.25 Å. The shortest Cu–Cu distance is 3.62 Å, Cu–Fe 3.62 Å and Fe–Fe 3.62 Å.", "Stability: no mode is imaginary at the wavevectors that were calculated, and the interpolation finds none between them, though it can miss a weak instability to a uniform strain.", "At Γ the optical modes are at 76 (×2), 76, 81, 93 (×2), 193 (×2), 197, 280, 284 (×2), 294, 296, 328 (×2), 334, 344, 377 (×2) and 389 cm⁻¹. No mode elsewhere is higher.", "On the zone's boundary, where a wave doubles the cell, the lowest mode at each point is 55 cm⁻¹ at q = (1/2, 1/2, 0), 58 cm⁻¹ at q = (1/2, 0, 1/2) and 59 cm⁻¹ at q = (0, 0, 1). The softest has 64% of its kinetic energy on Cu and 28% on S. Cu moves furthest. Here q is in the reciprocal axes of the conventional cell.", "Branches, with each element's share of their kinetic energy: 12 from 0 to 197 cm⁻¹ (43% Cu, 33% Fe, 24% S); 12 from 275 to 389 cm⁻¹ (76% S, 17% Fe). The gap between them is 78 cm⁻¹ wide, and the frequency of its upper edge is 1.39 times that of its lower edge.", "The mean frequency is 216 cm⁻¹. By element it is 130 for Cu, 199 for Fe and 267 for S. At 298 K the root-mean-square displacement along one axis, averaged over all directions, is 0.134 Å for Cu, 0.109 Å for Fe and 0.113 Å for S.", "The zero-point energy is 40.1 meV per atom, and the vibrational free energy, with it, is −8 meV per atom at 298 K, −132 at 600 K and −354 at 1000 K. At 298 K the entropy is 30.5 and the heat capacity at constant volume 22.3 J/(K·mol of atoms), which is 90% of 3R. These leave out anharmonicity, thermal expansion, the electrons' part and the spins' part.", "Along (ζ, 0, 0), ζ = 0: 0 (×3), 76 (×2), 76, 81, 93 (×2), 193 (×2), 197, 280, 284 (×2), 294, 296, 328 (×2), 334, 344, 377 (×2), 389; ζ = 1/4*: 36, 39, 71, 73, 75, 79, 85, 94, 95, 186, 187, 196, 277, 280, 287, 293, 294, 313, 334, 340, 348, 377, 379, 385; ζ = 1/2*: 59, 64, 67, 75, 77, 90, 90, 96, 141, 171, 174, 194, 275, 281, 287, 289, 289, 306, 333, 343, 360, 376, 381, 384; ζ = 3/4*: 59, 64, 66, 72, 82, 89, 98, 99, 152, 155, 185, 194, 277, 283, 284, 285, 295, 308, 332, 341, 369, 376, 381, 384; ζ = 1: 59 (×2), 65 (×2), 90 (×2), 100 (×2), 147 (×2), 195 (×2), 280 (×2), 283 (×2), 310 (×2), 334 (×2), 375 (×2), 382 (×2).", "Along (ζ, ζ, 0), ζ = 0: as above; ζ = 1/8*: 23, 28, 56, 73, 74, 76, 83, 92, 95, 189, 190, 196, 279, 283, 284, 295, 295, 318, 331, 342, 344, 376, 378, 387; ζ = 1/4*: 42, 53, 67, 71, 77, 82, 90, 96, 108, 180, 182, 193, 276, 280, 283, 291, 298, 312, 336, 339, 352, 375, 381, 382; ζ = 3/8*: 51, 58, 67, 71, 72, 78, 90, 95, 144, 171, 176, 187, 275, 281, 283, 286, 302, 310, 338, 339, 357, 371, 379, 382; ζ = 1/2: 55 (×2), 63 (×2), 76 (×2), 93 (×2), 164 (×2), 178 (×2), 279 (×2), 283 (×2), 306 (×2), 339 (×2), 364 (×2), 380 (×2).", "Along (0, 0, ζ), ζ = 0: as above; ζ = 1/4*: 20 (×2), 39, 75 (×2), 78, 83, 94 (×2), 193 (×2), 195, 279, 284 (×2), 295, 296, 326, 329 (×2), 352, 377 (×2), 388; ζ = 1/2*: 37 (×2), 72, 73 (×2), 84, 93, 97 (×2), 186, 194 (×2), 278, 284 (×2), 291, 301, 317, 331 (×2), 361, 379 (×2), 385; ζ = 3/4*: 51 (×2), 69 (×2), 86, 89, 99 (×2), 118, 171, 195 (×2), 278, 283 (×2), 285, 306, 313, 333 (×2), 369, 380, 381 (×2); ζ = 1: 59 (×2), 65 (×2), 90 (×2), 100 (×2), 147 (×2), 195 (×2), 280 (×2), 283 (×2), 310 (×2), 334 (×2), 375 (×2), 382 (×2)."]}, "run_times": {"this_calculation": ["PBEsol single point, 2 runs (8 atoms, spin-polarised): 7 s (75 k-points) and 51 s (800 k-points) on 4 vCPUs (AMD EPYC).", "PBEsol single point, 32 runs (spin-polarised): from 21 s (8 atoms, 10×10×10 k-mesh) to 8.1 min (16 atoms, 500 k-points) on 16 vCPUs, summing to 2.0 h.", "PBEsol relaxation (8 atoms, 245 k-points, spin-polarised, 6 steps): 41 s on 16 vCPUs (Intel Xeon).", "phonopy, phonon spectrum and thermal properties from given force constants (8 atoms): 1 s on 4 vCPUs (AMD EPYC).", "phonopy, phonon dispersion from given force constants (8 atoms): 1 s on 4 vCPUs (AMD EPYC).", "Together these used 33 vCPU-hours."]}}